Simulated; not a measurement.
{"material": "amorphous C₆₀Si₃₁H₉ at 2.423 g/cm³", "nominal_atomic_percent": {"C": 60.0, "H": 9.0, "Si": 31.0}, "how_its_cells_were_made": "Learned potentials (NEPs) cooled 6 melts of about 110 atoms (starting temperature 3800 to 4000 K) at 8.2 to 35 K/ps, at the stated density. Of several coolings of each, the amorphous one of lowest energy was annealed by the learned potential PET-MAD. The amorphous ones were 4 from NEP89 and 2 from the NEP fitted to PBEsol. VASP, in r²SCAN+rVV10 without spin, then relaxed each glass's atoms at 0 K. Springs hindered gas molecules from forming while it was hot. The density is an input. So fast a quench leaves far more dangling bonds than a real film has, and the composition may really crystallise or unmix.", "cell": "Number 2 of 6. One cell's values scatter about the glass's.", "atoms_in_the_cell": {"C": 66, "H": 10, "Si": 34}, "structure": {"method": "A learned potential's quench, last relaxed in r²SCAN+rVV10 by our DFT code.", "cubic_cell_side_angstrom": 10.64, "positions_angstrom": {"C": [[2.41, 3.08, 4.23], [9.33, 5.1, 1.9], [10.3, 10.54, 9.84], [1.41, 8.71, 0.8], [8.24, 1.49, 2.95], [2.97, 6.85, 5.38], [9.99, 7.71, 2.98], [8.03, 5.31, 2.63], [5.11, 2.13, 10.08], [5.32, 5.73, 0.62], [10.28, 3.18, 10.33], [2.81, 1.73, 4.05], [9.15, 2.24, 3.86], [5.5, 3.55, 10.08], [9.67, 2.0, 6.37], [0.34, 0.44, 2.19], [9.04, 3.48, 8.07], [9.14, 5.36, 9.39], [6.41, 5.53, 9.11], [8.12, 1.34, 0.1], [7.38, 6.51, 2.71], [4.97, 8.04, 4.48], [5.05, 10.28, 7.07], [8.57, 5.77, 8.03], [7.48, 4.13, 6.18], [6.15, 4.17, 9.02], [4.87, 7.2, 6.85], [0.5, 2.57, 6.19], [1.71, 6.38, 2.56], [8.4, 4.45, 7.24], [4.78, 0.14, 3.95], [3.13, 8.74, 8.74], [6.92, 1.26, 3.6], [10.23, 2.89, 3.34], [0.53, 6.45, 5.94], [3.32, 4.14, 4.26], [10.35, 7.86, 5.8], [2.19, 6.1, 10.36], [0.58, 5.42, 4.81], [3.89, 0.64, 7.3], [9.33, 2.17, 7.81], [6.06, 6.31, 10.23], [4.71, 3.9, 4.45], [2.66, 5.83, 9.13], [7.47, 2.81, 5.48], [1.98, 9.25, 4.01], [6.05, 0.29, 3.19], [7.92, 9.19, 9.12], [4.23, 7.32, 5.56], [1.93, 7.08, 6.34], [6.65, 5.16, 5.56], [0.37, 7.74, 8.68], [4.63, 6.52, 1.72], [5.62, 5.05, 4.61], [6.51, 2.22, 4.63], [4.19, 1.48, 4.2], [5.01, 4.35, 0.51], [8.54, 9.32, 7.87], [1.08, 10.2, 7.12], [5.1, 2.54, 4.53], [8.8, 2.27, 5.29], [9.46, 4.05, 9.36], [7.2, 6.39, 8.18], [2.52, 0.34, 10.25], [8.19, 9.5, 1.6], [8.19, 2.15, 1.5]], "H": [[3.43, 0.94, 6.36], [0.71, 3.38, 10.17], [5.98, 0.11, 7.42], [7.31, 2.81, 1.53], [6.38, 3.58, 8.15], [4.28, 1.55, 7.75], [0.89, 2.98, 7.12], [3.5, 5.15, 8.96], [4.47, 6.35, 7.41], [7.63, 4.44, 3.15]], "Si": [[4.58, 8.42, 1.44], [9.42, 6.25, 0.35], [0.91, 10.49, 0.54], [8.51, 7.72, 1.84], [10.59, 5.97, 3.08], [9.62, 1.59, 9.56], [6.63, 7.85, 9.26], [5.64, 9.68, 5.38], [2.34, 5.73, 4.14], [1.31, 8.79, 5.8], [1.42, 0.42, 3.69], [3.62, 3.54, 1.5], [6.34, 0.99, 10.55], [5.64, 6.55, 3.41], [3.35, 1.94, 10.57], [9.72, 3.3, 1.54], [1.18, 8.19, 2.58], [10.41, 9.5, 8.3], [2.55, 10.47, 8.32], [10.03, 6.87, 7.38], [7.73, 8.85, 6.11], [0.73, 7.28, 10.46], [8.65, 10.14, 10.58], [0.69, 3.57, 4.67], [2.11, 7.3, 8.16], [9.32, 10.52, 2.8], [3.8, 9.2, 3.52], [6.36, 9.94, 1.62], [4.83, 8.66, 8.04], [6.65, 6.8, 6.48], [2.88, 5.7, 1.38], [0.55, 0.8, 5.87], [3.03, 9.15, 10.57], [9.37, 8.67, 4.45]]}}, "density": {"method": "It's an input.", "g_per_cm3": 2.42}, "pressure": {"method": "The static pressure at that density, in r²SCAN+rVV10 by our DFT code.", "known_error": "It was within 1.5 GPa of VASP's in 19 films. It depends on the quench, and isn't a prediction of a deposited film's stress.", "gpa": 1.8}, "thermal_conductivity": {"method": "Calculated by the harmonic theory of Allen and Feldman, in r²SCAN+rVV10 without spin, by our plane-wave PAW DFT code. That relaxed the cell's atoms again at its volume, to 0.003 eV/Å, and found its force constants by perturbation theory, at 500 eV and the k-point (¼, ¼, ¼). They were interpolated to 4×4×4 wavevectors. The long-ranged forces of the Born charges are left out in this cell, where the filled and empty levels at that k-point, which may be a defect's, lie within 0.5 eV, and the levels there are smeared by 0.05 eV. A mode's diffusivity sums its couplings to the others by the heat flux, and we gave that sum's delta function a Gaussian's standard deviation of 1.9 meV, which is four spacings of the lower half of the modes. The modes have Bose–Einstein statistics, and the structure is frozen at every temperature. Anharmonicity, the long free paths of sound waves, any electrons' heat and a film's interfaces are left out.", "known_error": "It failed its check, and can read far too low. For 17 films of silicon nitride, silicon and carbon at room temperature, it gave a median 0.7 of the measured value, and 0.4 to 1.0 for eight in ten. It told them apart no better than one constant does. Hydrogenated silicon came out at a third of the measured value, and a bulk diamond-like carbon at under a tenth. Three carbon films read 0.8 to 1.5 at room temperature, and 0.4 to 0.9 at 100 K.", "cautions": ["Some of these results are doubtful; see the notes after them."], "at_300_k_w_per_m_k": 1.05, "along_x_y_and_z_at_300_k_w_per_m_k": [1.04, 1.01, 1.09], "by_temperature_w_per_m_k": {"100 K": 0.418, "150 K": 0.66, "200 K": 0.836, "250 K": 0.959, "300 K": 1.05, "400 K": 1.15, "500 K": 1.21, "600 K": 1.25}, "notes_on_the_results": {"cautions": ["In this cell, halving or doubling the Gaussian changes the value at 100 K by 17%."]}}, "run_times": ["r²SCAN+rVV10 relaxation, perturbation theory and Allen–Feldman sums in our DFT code (110 atoms): 567 s on 16 vCPUs (AMD EPYC)."]}